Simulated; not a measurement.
{"formula": "Sc5MgCo4", "space_group": "P4/mmm", "property": "magnetocrystalline anisotropy and orbital moments", "method": {"name": "r²SCAN with spin–orbit coupling, in the projected form, by second variation, summed by tetrahedra", "program": "dft", "known_error": "On 20 ferromagnetic metals in our tests, given their measured structures and orders, it had the measured easy direction for 16 and the anisotropy constant within a factor of two for 10, but another order can reverse its sign. r²SCAN has no unique form for spins that can tilt. On 60 random magnets with small cells, in the DFT code but with smearing, older PAW data and coarser k-meshes, the spin–orbit part in its multicollinear form, which we trust less, differed from the projected form's by a median of 21%, and had the other sign for 6. In the projected form, second variation came within 10% of self-consistent runs for 56 of the 58 of those that had both."}, "notes": ["The anisotropy is for 0 K, and includes the dipolar energy. We haven't tested the orbital moments against measurements.", "An element's sites are numbered as they come in the structure.", "The remaining notes are on the crystal's structure and ground state.", "r²SCAN puts the magnetic metals Cr, Fe and Co too low in energy beside many of their compounds, so one that has been made can seem unstable, most of all where that element is among its competing phases.", "r²SCAN can give a metal moments that are too large, or that the real one lacks, and can choose the wrong order."], "structure": {"cell": {"a": 3.155, "c": 17.307}, "sites": [["Sc", "1a", 0, 0, 0], ["Sc", "2g", 0, 0, 0.1806], ["Sc", "2g", 0, 0, 0.3601], ["Mg", "1d", 0.5, 0.5, 0.5], ["Co", "2h", 0.5, 0.5, 0.0912], ["Co", "2h", 0.5, 0.5, 0.2761]], "relaxed_in": "r²SCAN", "starting_structure": "a calculated one, made by putting other elements into a structure from the Materials Project or the Crystallography Open Database and relaxing it with the learned potential PET-OMat"}, "values": {"anisotropy_constant_MJ_per_m3": -0.024, "anisotropy_energy_meV_per_magnetic_atom": -0.0064, "easy_plane_at_right_angles_to": "c", "direction_is_clear_of_the_k_point_error": true, "spin_magnetisation_T": 0.1, "orbital_moments_μB": {"spins along c": {"Sc1": -0.009, "Sc2": -0.009, "Sc3": -0.007, "Co1": 0.041, "Co2": 0.043}, "spins along a": {"Sc1": -0.01, "Sc2": -0.009, "Sc3": -0.005, "Co1": 0.041, "Co2": 0.045}}}, "ground_state": {"method": "r²SCAN", "program": "dft", "energy_above_hull_meV_per_atom": 3, "magnetic_order": "ferromagnetic"}, "notes_on_the_results": {"notes": ["Spin–orbit coupling is added to the collinear state by second variation. In r²SCAN the spin moments within atomic spheres are Sc1 −0.41, Sc2 −0.37, Sc3 −0.23, Mg 0.04, Co1 1.19, Co2 1.29 μB. The magnetic atoms are taken to be those of Co1 and Co2.", "The spins lie in the plane at right angles to c. Along c they cost 0.0064 meV per magnetic atom more, so K = −0.0238 MJ/m³, to within about 0.0049 from the k-points and how they are summed.", "In meV per magnetic atom, the energy along a less that along c is made of −0.0057 from spin–orbit coupling in second variation with smearing, +0.0006 from removing the smearing and −0.0013 from the dipolar fields between the atoms (without a sample's shape). Half the change in each element's spin–orbit energy is Sc +0.0012, Mg −0.0001, Co −0.0069. That splits what two elements cause together equally between them, and would add up to the first part if second order were exact.", "Orbital moments are means over a site's atoms, projected on orthogonalised (Löwdin) atomic orbitals, in second variation, and positive where parallel to the atom's spin.", "The anisotropy field 2|K|/M would be 0.63 T, but no field, magnetic hardness or energy product is given as a value where μ₀M is under 0.2 T.", "The dipolar part is summed over the spin density of the run without spin–orbit coupling. It leaves out each atom's field on itself, taking an atom to be all the points that lie nearest to it. With touching spheres as the atoms, it would be −0.0014 meV per magnetic atom, in place of −0.0013.", "In its projected form, r²SCAN sees the spin density only along the direction that is being tested, so a tilt of the spins away from that direction has no exchange field.", "The finest k-mesh has 2,304 points. The directions' energies are summed on it by tetrahedra, which have no smearing but converge more slowly with the k-mesh. The density, the spin and orbital moments and the elements' shares have a Gaussian smearing of 0.1 eV. The PAW data and the cutoff, of 561 eV, are the defaults of the DFT code."]}, "run_times": {"this_property": ["r²SCAN single point (10 atoms, 288 k-points, spin-polarised): 39 s on 4 vCPUs (Intel Xeon).", "NumPy and SciPy, dipolar sum over the spin density: 7 s on 4 vCPUs (Intel Xeon).", "r²SCAN single point with force-theorem magnetic anisotropy, continued from the converged state (10 atoms, 288 k-points, 2,304-point k-mesh for the non-self-consistent bands, spin-polarised): 4.4 min on 4 vCPUs (Intel Xeon).", "Together these used 21 vCPU-minutes."]}}